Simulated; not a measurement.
{"title": "Ga dissolved in WC", "series": ["Ga in conducting carbides, between the sites", "Ga in conducting carbides, on a metal's site", "Ga in conducting carbides, on a non-metal's site", "Guests in WC, between the sites", "Guests in WC, on the C site", "Guests in WC, on the W site"], "method": "Plane-wave PAW DFT in our DFT code, in a neutral periodic cell of the ideal crystal, of fixed size, at 0 K, with no zero-point energy or spin–orbit coupling. The learned potential PET-OMat-S 1.0 proposed starting structures, and gives none of the values. r²SCAN relaxed them with quicker settings: a 2×2×2 k-mesh, a smearing of 0.2 eV, coarser grids, larger cores for a host's late metals, and plane waves that fade out around 390 eV. r²SCAN's energies are single points at those structures, on a 6×6×6 mesh (interpolated from a coarser one) with that cutoff at 390 eV and a search for lower electronic and magnetic states, and are extrapolated from a smearing of 0.1 eV to none. PBEsol, RPBE and optB86b-vdW gave single points on the coarse mesh, with spin only where r²SCAN has moments and with those structures stretched to each one's own lattice, and take r²SCAN's correction for the mesh.", "definitions": "A solution energy is that of putting one guest atom in the crystal, and is positive where that costs energy. The guest comes from orthorhombic (α) Ga. A removed host atom goes to a reservoir at either of two limits. Each is where the host meets that pure element (body-centred cubic W; diamond) or, if that comes first, where the other element's vacancies cost nothing. Each method has its own limits, which are named as in r²SCAN. These are outer bounds, which ignore antisites, the host's other compounds and any that the guest would form. A relaxation volume is by how much the defect would swell the crystal at a fixed shape (which the bulk modulus also assumes), from the cell's pressure. The strain energy is roughly what that swelling would take off the solution energy, and hasn't been taken off. A route's highest saddle includes the making of any vacancy, and so is its activation energy in equilibrium, along its easiest direction. Routes and sites that aren't listed aren't compared, and may be lower.", "known_errors": "These solution energies haven't been checked against measurements. Interstitials' barriers in compounds haven't been checked against measurements. In compounds, activation energies were on average 51% off the measured ones, and 9 of 10 were too high. That misses our mark for the values. In tests, a final mesh 1.6 times as dense moved 9 solution energies by 0.03 eV on average (0.9% of their size, and 0.06 eV at most). Cells of twice the size moved 15 solution energies by 0.05 eV on average (1.4% of their size, and 0.19 eV at most). VASP in our DFT code's place moved 9 solution energies by 0.01 eV on average (0.3% of their size, and 0.03 eV at most).", "host": {"name": "WC", "structure": "WC type", "space_group": "P-6m2 (187)", "r²SCAN lattice constants, Å": [2.913, 2.913, 2.836], "r²SCAN bulk modulus, GPa": 404, "supercell": "128 sites, at least 11.34 Å from their images", "formation energy, eV per atom": {"r²SCAN": -0.23, "PBEsol": -0.25, "RPBE": -0.2, "optB86b-vdW": -0.25}, "r²SCAN mean Bader charges, e": {"W": 1.49, "C": -1.49}, "r²SCAN chemical potentials, in eV from the pure elements'": {"W-rich": {"W": 0.0, "C": -0.46}, "C-rich": {"W": -0.46, "C": 0.0}}}, "sites": {"on the W site": {"solution energy, eV": {"against pure W": {"r²SCAN": 4.83, "PBEsol": 4.79, "RPBE": 4.66, "optB86b-vdW": 4.79}, "W-rich": {"r²SCAN": 4.83, "PBEsol": 4.79, "RPBE": 4.66, "optB86b-vdW": 4.79}, "C-rich": {"r²SCAN": 4.37, "PBEsol": 4.29, "RPBE": 4.25, "optB86b-vdW": 4.3}}, "agreement": "r²SCAN, PBEsol, RPBE and optB86b-vdW put its value against pure W from 4.66 to 4.83 eV, a spread of 4% of r²SCAN's value.", "in r²SCAN": {"guest's nearest atoms' distances, Å": {"C": [2.29, 2.29, 2.3, 2.3, 2.3, 2.3], "W": [2.8, 2.8, 2.91, 2.91, 2.92, 2.92, 2.92, 2.92]}, "guest's Bader charge, e": 1.08, "guest's Bader volume, Å³": 9.6, "guest's moment, μB": 0.0, "relaxation volume, Å³": 0.8, "those distances in the perfect crystal, Å": {"C": [2.2, 2.2, 2.2, 2.2, 2.2, 2.2], "W": [2.84, 2.84]}, "guest's distance from the site, Å": 0.01, "largest move of a host atom, Å": 0.1, "strain energy of the fixed cell, eV": 0.0, "atoms around the guest (x y z from it, Å)": "C 1.52 -0.88 -1.47; C 1.52 -0.88 1.47; C -0.01 1.77 -1.47; C -0.01 1.77 1.47; C -1.53 -0.88 1.47; C -1.53 -0.88 -1.47; W -0.01 0.00 -2.80; W -0.01 0.00 2.80; W 2.91 0.00 0.00; W 1.46 -2.52 0.00; W 1.45 2.53 0.00; W -1.47 -2.52 0.00; W -1.46 2.53 0.00; W -2.92 0.00 0.00"}}, "on the C site": {"solution energy, eV": {"against pure C": {"r²SCAN": 6.01, "PBEsol": 5.81, "RPBE": 5.89, "optB86b-vdW": 5.82}, "W-rich": {"r²SCAN": 5.55, "PBEsol": 5.32, "RPBE": 5.48, "optB86b-vdW": 5.33}, "C-rich": {"r²SCAN": 6.01, "PBEsol": 5.81, "RPBE": 5.89, "optB86b-vdW": 5.82}}, "agreement": "r²SCAN, PBEsol, RPBE and optB86b-vdW put its value against pure C from 5.81 to 6.01 eV, a spread of 3% of r²SCAN's value.", "in r²SCAN": {"guest's nearest atoms' distances, Å": {"W": [2.33, 2.33, 2.33, 2.33, 2.34, 2.34], "C": [2.85, 2.85, 2.93, 2.93, 2.93, 2.93, 2.93, 2.93]}, "guest's Bader charge, e": -0.3, "guest's Bader volume, Å³": 11.1, "guest's moment, μB": 0.0, "relaxation volume, Å³": 11.2, "those distances in the perfect crystal, Å": {"W": [2.2, 2.2, 2.2, 2.2, 2.2, 2.2], "C": [2.84, 2.84]}, "guest's distance from the site, Å": 0.0, "largest move of a host atom, Å": 0.14, "strain energy of the fixed cell, eV": 0.12, "atoms around the guest (x y z from it, Å)": "W 0.00 -1.79 1.49; W 1.55 0.90 -1.49; W 1.55 0.90 1.49; W 0.00 -1.79 -1.50; W -1.55 0.90 1.50; W -1.55 0.90 -1.50; C 0.00 0.00 2.85; C 0.00 0.00 -2.85; C 1.45 -2.54 0.00; C 2.93 0.02 0.00; C -1.45 -2.54 0.00; C 1.48 2.53 0.00; C -1.48 2.53 0.00; C -2.93 0.02 0.00"}}, "added, as an interstitial": {"solution energy, eV": {"r²SCAN": 8.02, "PBEsol": 8.04, "RPBE": 8.16, "optB86b-vdW": 8.11}, "agreement": "r²SCAN, PBEsol, RPBE and optB86b-vdW put it from 8.02 to 8.16 eV, a spread of 2% of r²SCAN's value.", "in r²SCAN": {"form": "The guest lies off the sites, 1.68 Å from the nearest.", "guest's nearest atoms' distances, Å": {"C": [1.86, 1.86, 1.86], "W": [2.35, 2.35, 2.35, 2.35, 2.35, 2.35]}, "guest's Bader charge, e": 0.32, "guest's Bader volume, Å³": 8.2, "guest's moment, μB": 0.0, "relaxation volume, Å³": 15.7, "atoms around the guest (x y z from it, Å)": "C -1.61 0.93 0.00; C 0.00 -1.86 0.00; C 1.61 0.93 0.00; W 1.57 -0.91 -1.50; W 0.00 1.81 -1.50; W -1.57 -0.91 -1.50; W 1.57 -0.91 1.50; W -1.57 -0.91 1.50; W 0.00 1.81 1.50; C -1.47 0.85 -2.85; C -1.47 0.85 2.85; C 0.00 -1.70 -2.85; C 1.47 0.85 -2.85; C 0.00 -1.70 2.85; C 1.47 0.85 2.85; C 2.94 -1.70 0.00; C -2.94 -1.70 0.00; C 0.00 3.40 0.00", "strain energy of the fixed cell, eV": 0.23}}}, "compared": {"W-rich": {"lowest of these sites": {"r²SCAN": "W site", "PBEsol": "W site", "RPBE": "W site", "optB86b-vdW": "W site"}, "each route's highest saddle over the guest on its lowest site, eV": {"as an interstitial": {"r²SCAN": 5.5, "PBEsol": 5.15, "RPBE": 5.41, "optB86b-vdW": 5.28}, "by W vacancies": {"r²SCAN": 9.02, "PBEsol": 9.5, "RPBE": 8.59, "optB86b-vdW": 9.19}, "by C vacancies": {"r²SCAN": 6.0, "PBEsol": 5.47, "RPBE": 5.58, "optB86b-vdW": 5.52}}, "lowest of these routes": {"r²SCAN": "as an interstitial", "PBEsol": "as an interstitial", "RPBE": "as an interstitial", "optB86b-vdW": "as an interstitial"}}, "C-rich": {"lowest of these sites": {"r²SCAN": "W site", "PBEsol": "W site", "RPBE": "W site", "optB86b-vdW": "W site"}, "each route's highest saddle over the guest on its lowest site, eV": {"as an interstitial": {"r²SCAN": 5.96, "PBEsol": 5.64, "RPBE": 5.82, "optB86b-vdW": 5.77}, "by W vacancies": {"r²SCAN": 8.56, "PBEsol": 9.0, "RPBE": 8.18, "optB86b-vdW": 8.7}, "by C vacancies": {"r²SCAN": 7.38, "PBEsol": 6.94, "RPBE": 6.8, "optB86b-vdW": 6.99}}, "lowest of these routes": {"r²SCAN": "as an interstitial", "PBEsol": "as an interstitial", "RPBE": "as an interstitial", "optB86b-vdW": "as an interstitial"}}}, "run_times": ["r²SCAN relaxation of the perfect supercell, in our DFT code (128 atoms): 47 s on 16 vCPUs (AMD EPYC).", "r²SCAN single points at the full cutoff, on the fine mesh with a search for lower electronic states, and on the coarse mesh, in our DFT code (128 atoms): 577 s on 16 vCPUs (AMD EPYC).", "single points in PBEsol, RPBE, optB86b-vdW, in our DFT code (128 atoms): 96 s on 8 vCPUs (AMD EPYC).", "relaxations of a reference crystal or molecule in each functional, in our DFT code, 8 runs (1 to 8 atoms): 4 to 217 s each on 8 vCPUs (AMD EPYC, Intel Xeon).", "a search for single sites' forms with the learned potential PET-OMat-S 1.0, which only proposes structures, 2 runs (128 atoms): 66 to 76 s each on 4 vCPUs (AMD EPYC).", "r²SCAN relaxations of one site, in our DFT code, 2 runs (128 atoms): 123 to 159 s each on 8 vCPUs (AMD EPYC 9755, Intel Xeon Platinum 8488C).", "r²SCAN single points at the full cutoff, on the fine mesh with a search for lower electronic states, and on the coarse mesh, in our DFT code, 5 runs (128 to 129 atoms): 26 to 37 s each on one H100.", "single points in PBEsol, RPBE, optB86b-vdW, in our DFT code, 3 runs (128 to 129 atoms): 10 to 24 s each on one H100.", "a search for forms and paths with the learned potential PET-OMat-S 1.0, which only proposes structures (129 atoms): 2,505 s on 8 vCPUs (AMD EPYC).", "a stretch of the search for the lowest path, which is many r²SCAN relaxations and elastic bands, in our DFT code (129 atoms): 127 s on one H100."]}